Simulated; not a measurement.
{"material": "amorphous ZrO₂ on SiGe", "family": "amorphous oxides melted in DFT on cubic channels", "design": {"channel": "SiGe", "host": "Zr", "guest": null, "share": 0.3, "nitrogen": 0}, "what": "band alignment of amorphous ZrO₂ and SiGe(001), as the mean of 4 stacks", "method": "A stack is periodic, with two abrupt interfaces on SiGe(001), and has no native oxide, interlayer, hydrogen or fixed charge. The insulator has just enough extra anions to take the electrons of the faces' cut bonds. The channel is an unstrained, ordered cell of eight atoms, and not a random alloy. The insulator was first melted and quenched between the faces by the learned potential PET-MAD. It was melted again by Langevin dynamics in r²SCAN (420 eV, Γ point, steps of 3 fs, every mass set to 25 u), for 3.6 ps at 4500 K, and cooled over 8.1 ps. The channel was held as the potential had left it, and its outer three planes were freed below 1100 K. Then r²SCAN relaxed it for up to about eight steps at one k-point, with the channel's inner planes held, and lined up the two sides by the potentials at their atoms. The insulator's edges are medians over 6 cells of the glass alone, which PET-MAD quenched and r²SCAN relaxed. They are from PBE0 with 1/ε∞ of exact exchange, in one snapshot of PET-MAD's zero-point and 300 K vibrations. The channel's edges are HSE06's at r²SCAN's lattice, with the valence edge raised as spin–orbit coupling raises r²SCAN's. The code is our DFT code, but for the channel's lattice and spin–orbit shift and the glass's ε∞, which are VASP's. The optical permittivity is from r²SCAN in VASP.", "check_against_measurements": {"summary": "This method failed its check, on eight pairs whose measured values were already known, all by internal photoemission in one group. The insulator's conduction edge over the channel's valence edge was 0.46 eV off about its mean miss (root mean square), where 0.35 was asked. The same stacks gave about 0.6 without the DFT melt, and one value for every pair would give 0.22. The edge lay 0.4 eV too low on silicon, on average, with ZrO₂'s 0.9 eV too low, and 0.4 eV too high on Ge and GaAs. Barriers for holes weren't scored. The channel's gap, which the barrier for electrons subtracts, is unchecked, as are the density, the permittivity and the bonds.", "properties": {}}, "caveats": ["The channel's faces keep much of the shape that the potential gave them. In trials, about three quarters of silicon's bonds to the insulator outlasted the DFT melt, and a third of Ge's and GaAs's. A silica-rich glass may melt only in part, as half or more of a silica layer's bonds outlasted it too.", "A stack has a gap if r²SCAN gives it over 0.3 eV at its one k-point. The others are averaged in, and the mean is unsound if they are the majority.", "By our own rule, a cell is partly crystallised if its cations' strongest Bragg peak is over half a perfect crystal's. Glassy ones have 0.15 to 0.4 of it, and some lie between.", "The hybrid's gaps of these glasses can miss those of real films by about 2 eV either way. Silica's is 9.9 eV against a measured 8.9 (Afanas'ev and Stesmans, 2000)."], "percent_of_stacks_with_a_gap": 100.0, "channel_gap_ev": 0.881, "values": {"electron_barrier_ev": 1.351, "hole_barrier_ev": 3.216, "insulator_gap_ev": 5.448, "density_g_cm3": 5.262, "optical_permittivity": 4.525}, "standard_errors_of_sampling": {"electron_barrier_ev": 0.16, "hole_barrier_ev": 0.158, "insulator_gap_ev": 0.046, "density_g_cm3": 0.034, "optical_permittivity": 0.04}, "standard_deviation_between_stacks_ev": 0.313, "with_the_glass_edges_from": {"r2scan": {"electron_barrier_ev": 0.925, "hole_barrier_ev": 2.454}, "hse06": {"electron_barrier_ev": 1.286, "hole_barrier_ev": 3.166}, "dielectric_dependent_pbe0_at_rest": {"electron_barrier_ev": 1.564, "hole_barrier_ev": 3.396}}, "partly_crystallised_but_counted_with_the_rest": {"stacks": "0 of 4", "cells_of_the_glass": "0 of 6"}, "without_the_dft_melt": {"electron_barrier_ev": 1.42, "hole_barrier_ev": 3.147}, "definitions": "The barrier for holes is the channel's valence edge less the insulator's, and that for electrons is the insulator's conduction edge less the channel's. By our own rule, the glass's valence edge passes over one filled level for every 20 anions, which in oxides usually puts it 0.2 to 0.7 eV under the highest, and with nitrogen can put it further. Its conduction edge passes over up to as many empty levels that are spread over fewer than ten atoms.", "run_times": ["r²SCAN and HSE06 on the channel's crystal in our DFT code (8 atoms): 40 s on 16 vCPUs (AMD EPYC).", "melt, quench and vibrations of the glass with PET-MAD, 6 runs (99 atoms): 888 to 1,535 s each on 4 vCPUs (AMD EPYC, Intel Xeon).", "r²SCAN relaxation of the glass in our DFT code, 6 runs (99 atoms): 70 to 394 s each on 16 vCPUs (AMD EPYC, Intel Xeon).", "levels of the glass in our DFT code, once with HSE06 and twice with dielectric-dependent PBE0, 6 runs (99 atoms): 195 to 486 s each on 16 vCPUs (AMD EPYC, Intel Xeon).", "melt and quench of the insulator on the channel with PET-MAD, 4 runs (218 atoms): 1,588 to 2,512 s each on 16 vCPUs (AMD EPYC).", "r²SCAN dynamics of the stack in our DFT code, 156 runs (218 atoms): 641 to 4,249 s each on 16 vCPUs (AMD EPYC, Intel Xeon).", "r²SCAN relaxation of the stack in our DFT code, 8 runs (218 atoms): 167 to 332 s each on 16 vCPUs (AMD EPYC)."]}